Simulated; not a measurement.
{"formula": "Ba2La4Sb3N2", "space_group": "I4/mmm", "property": "electric field gradients and quadrupole couplings", "method": {"name": "r²SCAN+rVV10", "program": "dft", "known_error": "In our tests on 74 crystals, 83 quadrupole couplings of various elements lay typically 10% from the measured ones, and within 25% four times in five, though small ones can be far off."}, "notes": ["The gradients are for atoms at rest. Vzz is the tensor's principal value of largest size. A coupling is the size of eQVzz/h, for the isotope's tabulated quadrupole moment Q (Stone, IAEA, INDC(NDS)-0833, 2021). A site's number counts its element's sites in the structure's order.", "Spin–orbit coupling is left out, which can move the gradients at and beside Sb. In our tests it moved some heavy elements' by next to nothing, and Bi's in Bi₂Se₃ by over half."], "caution": "Some of these results are doubtful; see the notes after them.", "values": {"sites": {"Ba": {"Vzz_1e21_V_per_m2": -8.24, "asymmetry": 0.0, "isotope": "137Ba", "quadrupole_coupling_size_MHz": 47.0, "highest_NQR_line_MHz": 23.5}, "La": {"Vzz_1e21_V_per_m2": -25.5, "asymmetry": 0.33, "isotope": "139La", "quadrupole_coupling_size_MHz": 127, "highest_NQR_line_MHz": 26.9}, "Sb1": {"Vzz_1e21_V_per_m2": 4.56, "asymmetry": 0.0, "Vzz_axis": "along c", "isotope": "121Sb", "quadrupole_coupling_size_MHz": 59.9, "highest_NQR_line_MHz": 18.0}, "Sb2": {"Vzz_1e21_V_per_m2": 2.4, "asymmetry": 0.0, "Vzz_axis": "along c (towards a neighbouring Ba)", "isotope": "121Sb", "quadrupole_coupling_size_MHz": 31.5, "highest_NQR_line_MHz": 9.45}, "N": {"Vzz_1e21_V_per_m2": 1.95, "asymmetry": 0.0, "isotope": "14N", "quadrupole_coupling_size_MHz": 0.961, "highest_NQR_line_MHz": 0.721}}}, "structure": {"cell": {"a": 5.003, "c": 27.24}, "sites": [["Ba", "4e", 0, 0, 0.3045], ["La", "8g", 0, 0.5, 0.0818], ["Sb", "2a", 0, 0, 0], ["Sb", "4e", 0, 0, 0.1689], ["N", "4e", 0, 0, 0.405]], "relaxed_in": "r²SCAN+rVV10", "starting_structure": "a calculated one from the Alexandria database"}, "ground_state": {"method": "r²SCAN+rVV10", "program": "dft", "energy_above_hull_meV_per_atom": 59, "magnetic_order": "none"}, "notes_on_the_results": {"notes": ["By Löwdin's projections, Sb1's p orbital along the axis of Vzz holds 1.24 electrons, and the two across it 1.35 each on average; Sb2's p orbital along the axis of Vzz holds 1.32 electrons, and the two across it 1.32 each on average. These counts move charge from anions to cations, so they compare only between sites with like neighbours, and to about 0.03 electron. In our tests an imbalance of under 0.2 electron followed the gradient poorly.", "At Ba, La and N, a coarser mesh of k-points may change the gradient by up to a quarter, or by 0.04 × 10²¹ V/m² where it is small."]}, "run_times": {"this_property": ["r²SCAN+rVV10 single point with electric field gradients (11 atoms, 675 k-points): 15 s on 16 vCPUs (AMD EPYC).", "r²SCAN+rVV10 single point with electric field gradients (11 atoms, 256 k-points): 34 s on 4 vCPUs (AMD EPYC).", "r²SCAN+rVV10 single point (11 atoms, 256 k-points): 45 s on 4 vCPUs (AMD EPYC).", "Together these used 9.3 vCPU-minutes."]}}